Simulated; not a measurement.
{"formula": "Ac3Cu2CmO8", "space_group": "P4mm", "property": "band gap", "method": {"name": "HSE06, without phonons or spin–orbit coupling", "program": "dft", "known_error": "We have no test on such magnets, and in our tests on four magnetic dioxides of actinides HSE06 missed the measured gap by 0.3 eV on average."}, "notes": ["Whether the gap is direct is judged in the zone of the magnetic cell, which is twice as large as the crystal's primitive cell and folds its bands.", "HSE06 with spin–orbit coupling isn't set up here for magnets.", "Spin–orbit coupling, which is left out, may change this gap.", "The remaining notes are on the crystal's structure and ground state.", "Nearly all the compounds of Cm from which the hull is built are copies of like elements' compounds, so a missing competing phase is likelier than usual.", "r²SCAN binds monovalent Cu in oxides too weakly against divalent Cu and the metal, by about 0.1 eV for each Cu atom in our test against measurement. So it makes Cu₂O unstable against CuO and Cu, though the real one is stable.", "Without a U, r²SCAN can turn an insulating oxide or halide with moments into a metal.", "r²SCAN can give a metal moments that are too large, or that the real one lacks, and can choose the wrong order."], "structure": {"cell": {"a": 4.04, "c": 12.939}, "sites": [["Cu", "1a", 0, 0, 0], ["Cu", "1b", 0.5, 0.5, 0.4807], ["Ac", "1a", 0, 0, 0.3328], ["Ac", "1a", 0, 0, 0.632], ["Ac", "1b", 0.5, 0.5, 0.8442], ["Cm", "1b", 0.5, 0.5, 0.1329], ["O", "2c", 0.5, 0, 0.2241], ["O", "2c", 0.5, 0, 0.4797], ["O", "2c", 0.5, 0, 0.7381], ["O", "2c", 0.5, 0, 0.9969]], "relaxed_in": "r²SCAN", "starting_structure": "a guess, made by putting other elements into another crystal's structure, with its cell estimated from like compounds, by learned potentials and a fit to DFT's volumes"}, "values": {"band_gap_eV": 0.94, "gap_type": "indirect", "least_direct_gap_eV": 1.21, "band_gap_with_spin_orbit_eV": null}, "ground_state": {"method": "r²SCAN", "program": "dft", "energy_above_hull_meV_per_atom": 33, "band_gap_eV": 0.0, "band_gap_with_spin_orbit_eV": 0.0, "magnetic_order": "antiferromagnetic"}, "notes_on_the_results": {"notes": ["The structure was relaxed as a metal's, since r²SCAN leaves it no gap.", "The remaining notes are on the crystal's structure and ground state.", "Spin–orbit coupling takes the ground state's density of states at the Fermi level from 0.25 to 0.33 per eV per atom."]}, "run_times": {"this_property": ["HSE06 single point with band energies, 2 runs (28 atoms, 8 k-points, bands at 3 k-points, spin-polarised): 9.1 to 12 min each on 32 vCPUs (Intel Xeon).", "PBEsol+U single point, 2 runs (28 atoms, 8 k-points, spin-polarised): 88 s to 2.6 min each on 4 vCPUs (Intel Xeon).", "PBEsol+U search for the lowest filling of the orbitals (28 atoms, 8 k-points, spin-polarised, light settings): 17 min on 4 vCPUs (Intel Xeon).", "Together these used 13 vCPU-hours."]}}